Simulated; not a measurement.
{"material": "amorphous SiO₂/largely crystalline HfO₂ with an oxide layer of 75% Ti and 25% V", "family": "dipole layers between amorphous silica and largely crystalline hafnia", "design": {"dopant": "V", "codopant": "Ti", "share": 75}, "added_cations_1e14_per_cm2": {"Ti": 5.44, "V": 1.81}, "method": "Learned potentials made this structure. NEP89 quenched the two films, and PET-MAD relaxed them, and then, with every mass set to 25 u, melted the middle of the stack at 5000 K, held it at 3200 K for 4.5 ps, cooled it to 1400 K in 9 ps and then to 100 K, and relaxed it. r²SCAN at 500 eV (PAW, Γ point, dipole correction) then relaxed it for up to 12 steps, towards 0.12 eV/Å. Atoms tagged 0 stayed where the potentials put them, and those tagged 2 moved as one body. The undoped stacks' and crystalline oxides' values were calculated beforehand in the DFT code, with the same PAW files. A threshold shift is the vacuum step of a blank, which is the same stack with a layer of HfO₂, less this stack's.", "check_against_measurements": "This method missed its check: for six elements, differences between mean shifts were 0.32 V off, where 0.25 was allowed and predicting no change gives 0.44. That supports a large change's direction, and not its size. The other quantities are unchecked. Measured with Ti alone, in other stacks: about +0.25 V for 1 nm of its oxide (Maeng et al., Applied Physics Letters 96, 082905, 2010). No measured shift was compared for V.", "limits": "There is no silicon channel, gate metal or fixed charge, and the layer was put at the interface by hand. The potentials have no explicit long-range electrostatics. PET-MAD's energies favour large dipoles more than r²SCAN's do, so it probably exaggerates differences between layers. The slab's free faces can set its gap. The melt's height is fixed by an assumed volume for each oxide, which the added thickness mostly repeats.", "note": "This is one small glass. Its step scatters from glass to glass by 0.6 to 1.2 V, depending on the layer, so only the mean of many is a prediction. A state's shares are as the DFT code divides it among the atoms, and another division would give other shares.", "zero_of_the_shifts": "The blank only adds HfO₂ to HfO₂, which should shift nothing, yet its vacuum step lies 0.26 ± 0.05 V from that of the stack with no layer, for an unknown cause. So the zero of these shifts is unsure by about that much, and those from the blank were mostly more negative than the measured ones. This layer's mean shift is negative from the blank and positive from the stack with no layer, so the calculation doesn't show which way it moves a threshold.", "threshold_shift_of_all_cells_V": {"mean": -0.18, "standard_error": 0.066, "cells": 126, "mean_from_the_stack_with_no_layer": 0.095}, "r2SCAN": {"vacuum_step_hafnia_less_silica_eV": 0.348, "slab_gap_eV": 1.626, "highest_filled_state_shares": {"Si": 0.0, "O": 0.95, "Hf": 0.05, "Ti": 0.0, "V": 0.0}, "lowest_empty_state_shares": {"Si": 0.0, "O": 0.27, "Hf": 0.05, "Ti": 0.02, "V": 0.65}, "threshold_shift_V": -1.964, "largest_force_left_eV_per_angstrom": 0.09, "dopants": {"Ti": {"effective_coordination_number": 4.17, "oxygen_bond_angstrom": 1.852, "share_of_its_oxygens_on_Si": 0.3, "share_of_its_oxygens_on_Hf": 0.57}, "V": {"effective_coordination_number": 4.19, "oxygen_bond_angstrom": 1.735, "share_of_its_oxygens_on_Si": 0.0, "share_of_its_oxygens_on_Hf": 0.67}}, "Si_O_Si_bridges": 42, "oxygens_on_one_Si": 12, "O_O_bonds": 0}, "structure_from_the_learned_potentials": {"cell_angstrom": [10.5, 10.5, 29.0], "elements": "Si O Si O O O O O O Si O O O O Si Si O Si O Si O O O O Si O Si Si O O Si O O Si Si Si O O O Si O Si O O O Si Si Si Si O O O O O O O O O O O Si Si O O Si O O Si O O O O Hf O O O O O O O O O O O Hf Hf Hf O Hf O O O O O Hf Hf O O Hf O Hf O O O Hf O O O O Hf Hf O O Hf O O O O Hf Hf O O Hf Hf O O Hf O O Hf O O O Hf Hf O O O Hf O Hf O Hf O Ti O O O Ti O O O Ti O O V O Ti O Ti O Ti O O V O O O O", "tags": "1110101011001010111000011000011000001001101011011110011011100010000111001111212221121112122211122121222212112221222121112112111221111221122122221111111111111111111111111", "positions_angstrom": [[5.796, 1.607, 13.922], [10.479, 1.368, 10.376], [4.598, 9.935, 11.197], [9.895, 1.526, 6.124], [5.661, 5.915, 12.074], [2.95, 8.216, 5.402], [3.583, 9.974, 12.468], [3.954, 6.67, 8.827], [8.21, 5.164, 12.722], [0.024, 1.813, 11.95], [7.539, 0.433, 5.356], [5.524, 9.154, 5.327], [1.562, 8.326, 11.259], [8.316, 4.594, 7.768], [6.964, 8.588, 10.645], [4.426, 3.384, 8.65], [3.784, 2.185, 17.67], [7.236, 4.187, 8.993], [2.202, 2.672, 10.205], [0.412, 2.685, 6.667], [1.203, 8.597, 7.313], [1.874, 0.763, 8.292], [1.94, 2.366, 6.251], [7.43, 5.279, 10.156], [7.26, 5.906, 11.647], [10.326, 4.081, 6.102], [7.068, 9.426, 5.797], [8.041, 10.284, 8.397], [0.317, 2.795, 8.296], [6.098, 7.91, 9.455], [2.393, 3.512, 11.602], [9.375, 7.399, 7.348], [2.1, 6.208, 6.896], [9.219, 7.242, 5.73], [4.06, 9.236, 6.057], [2.875, 1.327, 7.102], [0.711, 3.384, 12.05], [3.12, 4.274, 8.322], [8.546, 5.795, 5.405], [4.188, 5.763, 12.788], [5.899, 9.132, 11.788], [1.636, 7.568, 6.124], [7.787, 7.457, 11.434], [5.764, 4.244, 8.297], [7.139, 2.76, 9.948], [5.843, 2.221, 10.807], [8.265, 1.59, 6.233], [4.574, 8.123, 8.964], [0.77, 7.072, 10.57], [4.64, 3.163, 10.259], [7.739, 9.859, 9.948], [0.289, 7.352, 5.197], [3.415, 0.221, 6.058], [0.18, 6.187, 11.777], [3.863, 9.068, 10.07], [9.588, 9.929, 8.061], [5.695, 7.644, 14.748], [5.97, 2.218, 12.431], [1.726, 5.038, 13.973], [7.849, 1.303, 7.811], [10.303, 8.498, 8.111], [2.657, 5.803, 8.371], [1.555, 6.079, 9.533], [7.112, 9.356, 7.429], [8.732, 4.411, 6.224], [4.313, 8.902, 7.608], [8.168, 8.371, 5.196], [1.112, 1.844, 9.307], [5.241, 0.738, 10.491], [10.27, 7.932, 9.621], [4.19, 2.051, 7.747], [7.878, 3.098, 5.731], [2.936, 3.387, 14.614], [0.468, 8.974, 16.953], [2.022, 3.885, 16.523], [5.803, 0.663, 17.12], [0.774, 4.275, 23.803], [8.988, 0.154, 17.924], [4.275, 4.276, 23.803], [0.774, 9.524, 23.804], [9.526, 1.866, 21.794], [6.744, 2.425, 18.74], [10.214, 6.458, 14.752], [7.775, 9.523, 23.803], [10.135, 5.0, 13.293], [3.877, 0.721, 16.164], [6.073, 0.504, 19.266], [4.276, 9.524, 23.803], [2.465, 1.438, 19.281], [6.026, 9.841, 21.984], [6.023, 1.868, 21.794], [9.526, 9.841, 21.983], [7.888, 0.577, 20.185], [10.195, 3.468, 14.824], [9.417, 5.542, 19.331], [2.524, 8.374, 23.374], [4.272, 7.084, 23.741], [4.424, 4.991, 14.241], [9.526, 3.124, 23.376], [2.452, 8.176, 18.789], [4.276, 5.709, 22.273], [7.777, 4.274, 23.804], [7.778, 7.082, 23.744], [4.276, 1.834, 23.751], [9.55, 1.54, 19.543], [2.525, 4.593, 21.985], [2.7, 10.477, 17.681], [4.212, 0.683, 20.042], [9.526, 4.588, 21.981], [6.026, 3.124, 23.377], [9.526, 8.373, 23.375], [5.354, 0.073, 14.201], [0.775, 7.082, 23.748], [4.277, 0.462, 22.278], [2.519, 7.12, 21.79], [4.465, 6.126, 20.178], [0.776, 1.833, 23.749], [2.55, 3.543, 19.276], [6.194, 7.106, 19.535], [10.41, 3.432, 17.017], [2.527, 1.871, 21.796], [8.529, 8.555, 16.04], [6.485, 2.572, 16.891], [2.525, 3.126, 23.378], [9.466, 3.547, 19.028], [2.279, 7.076, 16.099], [2.592, 6.496, 19.695], [6.026, 4.591, 21.986], [6.026, 7.117, 21.792], [5.626, 5.965, 15.979], [8.553, 2.714, 16.544], [0.654, 1.924, 18.038], [5.601, 6.839, 17.657], [7.776, 0.459, 22.276], [0.775, 5.711, 22.274], [9.738, 0.493, 15.284], [0.762, 0.66, 20.153], [7.775, 1.832, 23.746], [0.777, 0.461, 22.277], [7.63, 5.765, 20.17], [7.778, 5.708, 22.274], [9.528, 7.116, 21.792], [6.025, 8.374, 23.374], [2.526, 9.845, 21.986], [1.601, 6.855, 14.529], [0.747, 5.82, 20.095], [4.813, 2.395, 14.983], [3.228, 5.644, 17.974], [2.267, 8.74, 17.124], [3.073, 2.666, 12.771], [3.514, 7.213, 13.263], [6.169, 9.019, 19.306], [1.739, 9.526, 12.564], [3.612, 9.228, 15.627], [5.111, 4.178, 16.892], [9.52, 9.822, 16.582], [8.514, 7.022, 18.186], [4.581, 8.782, 14.108], [2.396, 1.592, 15.224], [8.934, 6.684, 16.457], [9.164, 2.0, 12.782], [9.016, 2.023, 14.672], [0.906, 0.639, 12.606], [1.311, 8.648, 14.014], [3.268, 3.962, 17.768], [7.172, 1.9, 14.713], [7.57, 5.659, 15.886], [10.151, 5.411, 17.334], [3.149, 4.982, 11.709]]}, "structure_after_r2SCAN": {"cell_angstrom": [10.5, 10.5, 29.0], "elements": "Si O Si O O O O O O Si O O O O Si Si O Si O Si O O O O Si O Si Si O O Si O O Si Si Si O O O Si O Si O O O Si Si Si Si O O O O O O O O O O O Si Si O O Si O O Si O O O O Hf O O O O O O O O O O O Hf Hf Hf O Hf O O O O O Hf Hf O O Hf O Hf O O O Hf O O O O Hf Hf O O Hf O O O O Hf Hf O O Hf Hf O O Hf O O Hf O O O Hf Hf O O O Hf O Hf O Hf O Ti O O O Ti O O O Ti O O V O Ti O Ti O Ti O O V O O O O", "tags": "1110101011001010111000011000011000001001101011011110011011100010000111001111212221121112122211122121222212112221222121112112111221111221122122221111111111111111111111111", "positions_angstrom": [[6.075, 1.576, 13.856], [10.536, 1.364, 10.368], [4.663, 9.937, 11.185], [9.895, 1.526, 6.124], [5.796, 5.872, 12.006], [2.95, 8.216, 5.402], [3.678, 9.977, 12.464], [3.954, 6.67, 8.827], [8.356, 5.134, 12.68], [0.155, 1.845, 11.923], [7.539, 0.433, 5.356], [5.524, 9.154, 5.327], [1.634, 8.341, 11.227], [8.316, 4.594, 7.768], [7.014, 8.544, 10.622], [4.426, 3.384, 8.65], [4.15, 2.133, 17.48], [7.25, 4.187, 8.978], [2.288, 2.653, 10.129], [0.412, 2.685, 6.667], [1.203, 8.597, 7.313], [1.874, 0.763, 8.292], [1.94, 2.366, 6.251], [7.529, 5.267, 10.125], [7.394, 5.874, 11.623], [10.326, 4.081, 6.102], [7.068, 9.426, 5.797], [8.041, 10.284, 8.397], [0.317, 2.795, 8.296], [6.127, 7.878, 9.439], [2.554, 3.492, 11.524], [9.375, 7.399, 7.348], [2.1, 6.208, 6.896], [9.219, 7.242, 5.73], [4.06, 9.236, 6.057], [2.875, 1.327, 7.102], [0.886, 3.389, 11.978], [3.12, 4.274, 8.322], [8.546, 5.795, 5.405], [4.336, 5.72, 12.728], [5.948, 9.089, 11.77], [1.636, 7.568, 6.124], [7.872, 7.443, 11.404], [5.764, 4.244, 8.297], [7.187, 2.756, 9.888], [5.926, 2.21, 10.776], [8.265, 1.59, 6.233], [4.6, 8.111, 8.957], [0.815, 7.096, 10.564], [4.693, 3.135, 10.251], [7.754, 9.842, 9.942], [0.289, 7.352, 5.197], [3.415, 0.221, 6.058], [0.268, 6.191, 11.765], [3.922, 9.074, 10.062], [9.588, 9.929, 8.061], [5.983, 7.546, 14.556], [6.188, 2.21, 12.372], [1.938, 5.007, 13.864], [7.849, 1.303, 7.811], [10.303, 8.498, 8.111], [2.657, 5.803, 8.371], [1.56, 6.084, 9.518], [7.112, 9.356, 7.429], [8.732, 4.411, 6.224], [4.313, 8.902, 7.608], [8.168, 8.371, 5.196], [1.14, 1.852, 9.292], [5.32, 0.727, 10.481], [10.292, 7.945, 9.623], [4.19, 2.051, 7.747], [7.878, 3.098, 5.731], [3.172, 3.3, 14.508], [0.824, 8.949, 16.895], [2.4, 3.847, 16.42], [6.176, 0.606, 17.01], [1.303, 4.172, 23.61], [9.377, 0.165, 17.727], [4.804, 4.173, 23.61], [1.304, 9.422, 23.611], [10.056, 1.763, 21.601], [7.176, 2.351, 18.625], [10.42, 6.385, 14.662], [8.304, 9.421, 23.61], [10.293, 4.933, 13.243], [4.246, 0.634, 16.025], [6.578, 0.414, 19.133], [4.805, 9.421, 23.61], [2.964, 1.387, 19.167], [6.555, 9.739, 21.791], [6.553, 1.766, 21.601], [10.055, 9.738, 21.79], [8.419, 0.492, 20.008], [10.565, 3.381, 14.74], [9.903, 5.5, 19.214], [3.054, 8.271, 23.181], [4.801, 6.981, 23.548], [4.601, 4.938, 14.158], [10.055, 3.022, 23.183], [2.891, 8.075, 18.667], [4.805, 5.606, 22.08], [8.306, 4.172, 23.611], [8.307, 6.98, 23.551], [4.806, 1.732, 23.558], [10.059, 1.486, 19.412], [3.054, 4.49, 21.792], [3.116, 10.393, 17.579], [4.699, 0.592, 19.856], [10.055, 4.486, 21.788], [6.555, 3.021, 23.184], [10.055, 8.27, 23.182], [5.577, 0.051, 14.108], [1.304, 6.98, 23.555], [4.806, 0.359, 22.085], [3.049, 7.017, 21.597], [5.0, 6.009, 19.965], [1.305, 1.731, 23.556], [3.104, 3.555, 19.169], [6.742, 7.027, 19.352], [10.821, 3.402, 16.913], [3.056, 1.769, 21.602], [8.858, 8.489, 15.945], [6.856, 2.506, 16.801], [3.054, 3.023, 23.185], [9.937, 3.502, 18.895], [2.511, 7.017, 15.983], [3.122, 6.371, 19.518], [6.556, 4.489, 21.792], [6.555, 7.014, 21.599], [5.915, 5.923, 15.896], [8.926, 2.664, 16.425], [1.119, 1.912, 17.909], [6.004, 6.893, 17.486], [8.306, 0.356, 22.083], [1.304, 5.608, 22.081], [10.081, 0.402, 15.112], [1.274, 0.568, 19.967], [8.305, 1.73, 23.553], [1.306, 0.358, 22.084], [8.108, 5.603, 20.007], [8.307, 5.605, 22.081], [10.058, 7.014, 21.599], [6.554, 8.271, 23.181], [3.056, 9.742, 21.793], [1.812, 6.8, 14.432], [1.276, 5.707, 19.907], [5.103, 2.392, 14.885], [3.702, 5.627, 17.699], [2.635, 8.68, 17.038], [3.255, 2.611, 12.647], [3.702, 7.19, 13.176], [6.713, 8.941, 19.155], [1.839, 9.534, 12.553], [3.926, 9.119, 15.506], [5.538, 4.124, 16.837], [9.888, 9.757, 16.438], [8.84, 6.967, 18.116], [4.859, 8.701, 13.982], [2.731, 1.478, 15.106], [9.216, 6.634, 16.368], [9.309, 2.124, 12.735], [9.321, 1.965, 14.645], [1.014, 0.661, 12.585], [1.453, 8.623, 13.977], [3.717, 3.924, 17.63], [7.463, 1.788, 14.646], [7.856, 5.59, 15.79], [10.496, 5.389, 17.197], [3.299, 4.966, 11.626]]}, "run_times": ["melt and quench of 2 cells with the learned potential PET-MAD, 64 runs (169 atoms): 1,965 to 6,290 s each on 4 vCPUs (AMD EPYC, Intel Xeon).", "r²SCAN relaxation, 128 runs (169 atoms): 113 to 1,026 s each on 16 vCPUs (AMD EPYC, Intel Xeon).", "HSE06 single point, 4 runs (169 atoms): 698 to 1,092 s each on 16 vCPUs (AMD EPYC, Intel Xeon)."]}